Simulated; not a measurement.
{"formula": "Sc3FeSi3", "space_group": "Pnma", "property": "electric field gradients and quadrupole couplings", "method": {"name": "r²SCAN", "program": "dft", "known_error": "In our tests on 74 crystals, none a known magnet or with a U, 83 quadrupole couplings lay typically 10% from the measured ones, but small ones can be far off, and in four salts with nearly degenerate d orbitals Fe's Mössbauer splittings were mostly 1.6 to 3 times too large."}, "notes": ["The gradients are for atoms at rest. Vzz is the tensor's principal value of largest size. A coupling is the size of eQVzz/h, for the isotope's tabulated quadrupole moment Q (Stone, IAEA, INDC(NDS)-0833, 2021). A site's number counts its element's sites in the structure's order.", "The remaining notes are on the crystal's structure and ground state.", "r²SCAN puts the magnetic metals Cr, Fe and Co too low in energy beside many of their compounds, so one that has been made can seem unstable, most of all where that element is among its competing phases.", "r²SCAN can give a metal moments that are too large, or that the real one lacks, and can choose the wrong order."], "caution": "Some of these results are doubtful; see the notes after them.", "structure": {"cell": {"a": 11.738, "b": 3.928, "c": 10.229}, "sites": [["Sc", "4c", 0.0224, 0.25, 0.1215], ["Sc", "4c", 0.1027, 0.25, 0.4231], ["Sc", "4c", 0.3012, 0.25, 0.1643], ["Fe", "4c", 0.1769, 0.25, 0.885], ["Si", "4c", 0.0413, 0.25, 0.694], ["Si", "4c", 0.3225, 0.25, 0.5151], ["Si", "4c", 0.3412, 0.25, 0.7516]], "relaxed_in": "r²SCAN", "starting_structure": "a guess, made by putting other elements into another crystal's structure, and relaxing or resizing it with learned potentials"}, "values": {"sites": {"Sc1": {"Vzz_1e21_V_per_m2": -1.29, "asymmetry": 0.75, "Vzz_axis": "towards a neighbouring Si", "isotope": "45Sc", "quadrupole_coupling_size_MHz": 6.84, "highest_NQR_line_MHz": 1.38}, "Sc2": {"Vzz_1e21_V_per_m2": -1.62, "asymmetry": 0.99, "isotope": "45Sc", "quadrupole_coupling_size_MHz": 8.61, "highest_NQR_line_MHz": 1.65}, "Sc3": {"Vzz_1e21_V_per_m2": 1.18, "asymmetry": 0.26, "isotope": "45Sc", "quadrupole_coupling_size_MHz": 6.28, "highest_NQR_line_MHz": 1.34}, "Fe": {"Vzz_1e21_V_per_m2": 2.74, "asymmetry": 0.84}, "Si1": {"Vzz_1e21_V_per_m2": 2.55, "asymmetry": 0.31}, "Si2": {"Vzz_1e21_V_per_m2": 2.6, "asymmetry": 0.03}, "Si3": {"Vzz_1e21_V_per_m2": 2.88, "asymmetry": 0.68}}}, "ground_state": {"method": "r²SCAN", "program": "dft", "energy_above_hull_meV_per_atom": 17, "magnetic_order": "antiferromagnetic"}, "notes_on_the_results": {"notes": ["At Fe, Si1, Si2 and Si3, a coarser mesh of k-points may change the gradient by up to a quarter, or by 0.04 × 10²¹ V/m² where it is small.", "The gradients are those of the magnetic state, whose order, uneven filling of the orbitals or slight distortion can give a site a gradient or an asymmetry that the structure's symmetry forbids. Where it makes a site's atoms differ, the largest is given. Vzz runs from +2.51 to +2.74 at Fe, from +2.44 to +2.60 at Si2 and from +2.79 to +2.88 at Si3. An NQR line leaves out the hyperfine field of that order, which would split it.", "Where the asymmetry is near 1, Vzz's sign and axis say little.", "The remaining notes are on the crystal's structure and ground state.", "Another structure of this formula, one built by analogy with a form of Sc₃NiSi₃, in space group C2/m, lies 15 meV per atom below the crystal."]}, "run_times": {"this_property": ["r²SCAN single point with electric field gradients, 2 runs (56 atoms, spin-polarised): 2.7 min (56 k-points) and 5.0 min (120 k-points) on 16 vCPUs (AMD EPYC)."]}}